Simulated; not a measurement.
{"formula": "CaMg6ZnO8", "space_group": "P4/mmm", "property": "Bader charges", "method": {"name": "r²SCAN, with Bader's analysis of the density", "program": "our DFT code", "known_error": "In our tests on over 100 crystals, our DFT code's and VASP's mean charges of an element differed by 0.01 e in the median, and by about 0.3 e at most, in perchlorates, where our DFT code's match a calculation with all the electrons."}, "notes": ["Sites are numbered by element in the order of the structure's list, and are given only where an element's atoms differ by 0.05 e or more.", "A Bader charge is not an oxidation state: in a salt it's usually smaller, and in an alloy it also counts how the atoms share the space.", "Our own script averages the atoms' charges, and gives any maximum of the density on a bond between two like atoms of a non-metal or metalloid to those atoms.", "The remaining notes are on the crystal's structure and ground state.", "The gap in r²SCAN is typically 20 to 30% too narrow, by our tests."], "structure": {"cell": {"a": 4.339, "c": 8.529}, "sites": [["Ca", "1a", 0, 0, 0], ["Mg", "1c", 0.5, 0.5, 0], ["Mg", "1d", 0.5, 0.5, 0.5], ["Mg", "4i", 0, 0.5, 0.2573], ["Zn", "1b", 0, 0, 0.5], ["O", "2e", 0, 0.5, 0.5], ["O", "2f", 0, 0.5, 0], ["O", "2g", 0, 0, 0.2635], ["O", "2h", 0.5, 0.5, 0.251]], "relaxed_in": "r²SCAN", "starting_structure": "a calculated one from the Alexandria database"}, "values": {"mean_charges_e": {"Ca": 1.48, "Mg": 1.75, "Zn": 1.3, "O": -1.66}, "charges_of_unlike_sites_e": {"O1": -1.62, "O2": -1.65, "O3": -1.61, "O4": -1.75}, "mean_basin_volumes_Å3": {"Ca": 9.6, "Mg": 4.7, "Zn": 8.5, "O": 14.3}}, "ground_state": {"method": "r²SCAN", "program": "our DFT code", "energy_above_hull_meV_per_atom": 88, "magnetic_order": "none"}, "run_times": {"this_property": ["Our DFT code, r²SCAN single point with Bader charges (16 atoms, 216 k-points): 7 s on 4 vCPUs (AMD EPYC)."]}}